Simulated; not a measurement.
{"formula": "Sc4Ni2Zn5", "space_group": "P2/m", "property": "optical response and colour of a metal", "method": {"name": "r²SCAN", "program": "dft", "known_error": "In our tests on 21 metals, its reflectance near 633 nm missed the measured one by 4 percentage points in the median, but by 19 to 28 in copper, TiN and AuAl₂, and in an earlier test by 38 in VN."}, "notes": ["The spectrum is that of independent particles, without local fields or spin–orbit coupling. The free electrons' damping isn't calculated, but taken as 0.1 eV. The transitions between bands are smeared by 0.1 eV, and their lifetimes, which would smooth peaks and dips, are left out.", "A reflectance is a flat surface's at normal incidence, and the colour is that of its mirror reflection in daylight. They and ε are means over polarisations. The film is free-standing and has that mean ε, and the sunlight is AM1.5G. The sphere is far smaller than the wavelength, and a value for a range is a mean over photon energy.", "The lowest plasmon is taken as the first energy at which ε₁ rises through zero with an ε₂ under 2, or under 5 if that zero is sharp. The strongest peak of energy loss can lie far higher. Over 8 eV ε₁ often grazes zero, so the plasmon can be many eV wide, and another zero could have counted. Its energy hasn't been tested against measurement."], "structure": {"cell": {"a": 6.708, "b": 3.167, "c": 8.785, "beta": 93.28}, "sites": [["Sc", "2m", 0.2573, 0, 0.5477], ["Sc", "2m", 0.3391, 0, 0.1376], ["Ni", "2n", 0.4391, 0.5, 0.3601], ["Zn", "1b", 0, 0.5, 0], ["Zn", "2n", 0.0601, 0.5, 0.3006], ["Zn", "2n", 0.296, 0.5, 0.8374]], "relaxed_in": "r²SCAN", "starting_structure": "a guess, made by putting other elements into a known structure and scaling its cell"}, "values": {"unscreened_plasma_energy_of_free_electrons_eV": 3.68, "least_unscreened_plasma_energy_over_polarisations_eV": 3.02, "polarisation_of_plasmon_and_onset": "in the direction in which the crystal conducts best", "lowest_plasmon_eV": 13.15, "interband_onset_eV": null, "reflectance_percent": {"450 nm": 49, "550 nm": 52, "633 nm": 61, "650 nm": 61}, "permittivity_at_633_nm": {"ε1": -7.5, "ε2": 14}, "interband_ε2": {"0.5 eV": 121, "0.75 eV": 56, "1 eV": 34, "1.25 eV": 29, "1.5 eV": 21, "2 eV": 14, "3 eV": 12, "5 eV": 7.6}, "plasmonic_quality_−ε1/ε2_at_633_nm": 0.52, "colour_CIELAB": {"L*": 78, "a*": 4, "b*": 5, "C*": 7}, "sunlight_absorbed_by_an_opaque_piece_percent": 36, "daylight_through_a_10_nm_film_percent": 33, "width_of_hyperbolic_range_eV": 0.0, "absorption_of_a_small_sphere_in_water_um2_per_um3": {"400 to 700 nm": 21, "700 to 1350 nm": 4.9}, "mean_interband_ε2_from_800_to_2500_nm": 45}, "ground_state": {"method": "r²SCAN", "program": "dft", "energy_above_hull_meV_per_atom": 77, "magnetic_order": "none"}, "notes_on_the_results": {"notes": ["The free electrons' plasma energy is 3.68 eV (4.4 along b, 3.5 at 22° from c and 3.0 at 25° from a). The plasmon is given for light polarised in the direction in which the crystal conducts best. With the transitions between bands, the lowest plasmon lies at 13.15 eV, where that polarisation's ε₁ rises through zero and ε₂, with the free electrons' part, is 0.53.", "For light polarised in the direction in which the crystal conducts best, the ε₂ of the transitions between bands is already over 1 at 0.3 eV, the lowest energy that is looked at, so no onset is given. A clear window, in which it stays under 1 just above the plasmon, is looked for only where the plasmon lies under 5 eV.", "At 633 nm, depending on the polarisation, the reflectance runs from 57 to 65%, a contrast of 8 points.", "The absorption of a small sphere of it in water has no strong, clear peak between 0.5 and 5 eV, but rises to 66 μm² per μm³ by 5 eV. The sphere's plasmon needs ε₁ near −3.5 and a small ε₂.", "From 4.65 eV to 4.86 eV, ε₁ is negative for one polarisation and positive for another. But to count as hyperbolic it has to be larger in size than ε₂ in both, and no such range is 0.05 eV wide. Within that stretch it comes nearest at 4.76 eV, where ε is −3.9 + 7.1i along b and 0.38 + 7.8i at 22° from c."]}, "run_times": {"this_property": ["r²SCAN single point with independent-particle optics (11 atoms, 320 k-points, 160-point k-mesh for the optics, 159 bands, k·p interpolation between the k-points): 46 s on 16 vCPUs (AMD EPYC)."]}}